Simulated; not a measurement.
{"series": "Ga adatoms on faces of Al", "what_changes": "the face", "about": "These values are gathered from the members' own records, and the series may have further members that aren't given here. A pair of members is compared in the methods that have both. The methods disagree on it if two put it in opposite orders, each by more than any stated margin, and it's otherwise too close to tell if one is within that margin. Signs are counted likewise. A percentage is null where the mean size is within the margin. Agreement between methods doesn't show that they're right.", "quantities": [{"quantity": "barrier for hopping, in the easiest direction, in eV", "methods_and_checks": ["Plane-wave PAW in the DFT code. Sites and paths were searched on a learned potential that was corrected to each member's first method, and were converged in every semilocal one, while any hybrid's values are single points. A barrier for hopping is the highest saddle on the lowest route that was found from the adatom's lowest site to a copy of it, less that site's energy. On flat faces, mostly of metals, r²SCAN+rVV10's barriers have a median error of 26% against 87 measurements, which misses our mark of 20%."], "members": [{"member": "Al(100)", "r²SCAN+rVV10": 0.516, "PBEsol": 0.508, "RPBE": 0.368}, {"member": "Al(110)", "r²SCAN+rVV10": 0.517, "PBEsol": 0.482, "RPBE": 0.424}, {"member": "Al(111)", "r²SCAN+rVV10": 0.058, "PBEsol": 0.047, "RPBE": 0.044}], "agreement": {"margin": 0.02, "all methods": {"on_each_member's_sign": {"agree": 3, "disagree": 0}, "on_each_pair's_order": {"agree": 2, "disagree": 1}}, "PBEsol against r²SCAN+rVV10": {"on_each_member's_sign": {"agree": 3, "disagree": 0}, "on_each_pair's_order": {"agree": 2, "disagree": 0, "too_close_to_tell": 1}, "mean_difference": -0.018, "mean_absolute_difference_as_percent_of_the_mean_size": 4.9, "mean_absolute_difference_in_changes_between_members_as_percent_of_their_mean_size": 5.9}, "RPBE against r²SCAN+rVV10": {"on_each_member's_sign": {"agree": 3, "disagree": 0}, "on_each_pair's_order": {"agree": 2, "disagree": 0, "too_close_to_tell": 1}, "mean_difference": -0.085, "mean_absolute_difference_as_percent_of_the_mean_size": 23.4, "mean_absolute_difference_in_changes_between_members_as_percent_of_their_mean_size": 29.2}}}, {"quantity": "barrier for exchange with a surface atom, in eV", "methods_and_checks": ["Plane-wave PAW in the DFT code. Sites and paths were searched on a learned potential that was corrected to each member's first method, and were converged in every semilocal one, while any hybrid's values are single points. In an exchange the adatom takes a surface atom's place, and that atom becomes the adatom. On flat faces, mostly of metals, r²SCAN+rVV10's barriers have a median error of 26% against 87 measurements, which misses our mark of 20%."], "members": [{"member": "Al(100)", "r²SCAN+rVV10": 0.367, "PBEsol": 0.296}, {"member": "Al(110)", "r²SCAN+rVV10": 0.704, "PBEsol": 0.608, "RPBE": 0.595}], "agreement": {"margin": 0.02, "all methods": {"on_each_member's_sign": {"agree": 2, "disagree": 0}, "on_each_pair's_order": {"agree": 1, "disagree": 0}}, "PBEsol against r²SCAN+rVV10": {"on_each_member's_sign": {"agree": 2, "disagree": 0}, "on_each_pair's_order": {"agree": 1, "disagree": 0}, "mean_difference": -0.0835, "mean_absolute_difference_as_percent_of_the_mean_size": 15.6, "mean_absolute_difference_in_changes_between_members_as_percent_of_their_mean_size": 7.4}}}, {"quantity": "adsorption energy, in eV", "methods_and_checks": ["Plane-wave PAW in the DFT code. Sites and paths were searched on a learned potential that was corrected to each member's first method, and were converged in every semilocal one, while any hybrid's values are single points. An adsorption energy is from the clean slab and the free atom, and is negative where the atom binds. Against 26 measured adsorption energies of metal atoms, nearly all on metals, r²SCAN+rVV10's median error is 26% (0.53 eV; always guessing the measured median gives 15%), and it binds too strongly in 21. That misses our mark of 10%."], "members": [{"member": "Al(100)", "r²SCAN+rVV10": -2.981, "PBEsol": -3.092, "RPBE": -2.439}, {"member": "Al(110)", "r²SCAN+rVV10": -3.43, "PBEsol": -3.505, "RPBE": -2.776}, {"member": "Al(111)", "r²SCAN+rVV10": -2.68, "PBEsol": -2.796, "RPBE": -2.179}], "agreement": {"margin": 0.02, "all methods": {"on_each_member's_sign": {"agree": 3, "disagree": 0}, "on_each_pair's_order": {"agree": 3, "disagree": 0}}, "PBEsol against r²SCAN+rVV10": {"on_each_member's_sign": {"agree": 3, "disagree": 0}, "on_each_pair's_order": {"agree": 3, "disagree": 0}, "mean_difference": -0.101, "mean_absolute_difference_as_percent_of_the_mean_size": 3.3, "mean_absolute_difference_in_changes_between_members_as_percent_of_their_mean_size": 5.5}, "RPBE against r²SCAN+rVV10": {"on_each_member's_sign": {"agree": 3, "disagree": 0}, "on_each_pair's_order": {"agree": 3, "disagree": 0}, "mean_difference": 0.566, "mean_absolute_difference_as_percent_of_the_mean_size": 18.7, "mean_absolute_difference_in_changes_between_members_as_percent_of_their_mean_size": 20.4}}}]}